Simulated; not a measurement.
{"material": "amorphous SiO₂/largely crystalline HfO₂ with an oxide layer of 75% Sc and 25% Y", "family": "dipole layers between amorphous silica and largely crystalline hafnia", "design": {"dopant": "Y", "codopant": "Sc", "share": 75}, "added_cations_1e14_per_cm2": {"Sc": 5.44, "Y": 1.81}, "method": "Learned potentials made this structure. NEP89 quenched the two films, and PET-MAD relaxed them, and then, with every mass set to 25 u, melted the middle of the stack at 5000 K, held it at 3200 K for 4.5 ps, cooled it to 1400 K in 9 ps and then to 100 K, and relaxed it. r²SCAN at 500 eV (PAW, Γ point, dipole correction) then relaxed it for up to 12 steps, towards 0.12 eV/Å. Atoms tagged 0 stayed where the potentials put them, and those tagged 2 moved as one body. The undoped stacks' and crystalline oxides' values were calculated beforehand in the DFT code, with the same PAW files. A threshold shift is the vacuum step of a blank, which is the same stack with a layer of HfO₂, less this stack's.", "check_against_measurements": "This method missed its check: for six elements, differences between mean shifts were 0.32 V off, where 0.25 was allowed and predicting no change gives 0.44. That supports a large change's direction, and not its size. The other quantities are unchecked. Measured with Sc alone, in other stacks: −0.05 V for a whole film of its oxide, with fixed charge taken out (Adachi et al., ECS Transactions 11(4), 157, 2007). Measured with Y alone, in other stacks: −0.14 V for 0.1 nm of its oxide, and −0.22 V for 0.7 nm (Zheng et al., IEEE Transactions on Electron Devices, 2022).", "limits": "There is no silicon channel, gate metal or fixed charge, and the layer was put at the interface by hand. The potentials have no explicit long-range electrostatics. PET-MAD's energies favour large dipoles more than r²SCAN's do, so it probably exaggerates differences between layers. The slab's free faces can set its gap. The melt's height is fixed by an assumed volume for each oxide, which the added thickness mostly repeats.", "note": "This is one small glass. Its step scatters from glass to glass by 0.6 to 1.2 V, depending on the layer, so only the mean of many is a prediction. A state's shares are as the DFT code divides it among the atoms, and another division would give other shares.", "zero_of_the_shifts": "The blank only adds HfO₂ to HfO₂, which should shift nothing, yet its vacuum step lies 0.26 ± 0.05 V from that of the stack with no layer, for an unknown cause. So the zero of these shifts is unsure by about that much, and those from the blank were mostly more negative than the measured ones. This layer's mean shift is negative from the blank and positive from the stack with no layer, so the calculation doesn't show which way it moves a threshold.", "threshold_shift_of_all_cells_V": {"mean": -0.136, "standard_error": 0.066, "cells": 128, "mean_from_the_stack_with_no_layer": 0.129}, "r2SCAN": {"vacuum_step_hafnia_less_silica_eV": -1.802, "slab_gap_eV": 4.114, "highest_filled_state_shares": {"O": 0.94, "Si": 0.02, "Hf": 0.03, "Sc": 0.01, "Y": 0.0}, "lowest_empty_state_shares": {"O": 0.39, "Si": 0.0, "Hf": 0.6, "Sc": 0.01, "Y": 0.0}, "threshold_shift_V": 0.099, "largest_force_left_eV_per_angstrom": 0.077, "dopants": {"Sc": {"effective_coordination_number": 4.8, "oxygen_bond_angstrom": 2.084, "share_of_its_oxygens_on_Si": 0.46, "share_of_its_oxygens_on_Hf": 0.62}, "Y": {"effective_coordination_number": 5.2, "oxygen_bond_angstrom": 2.289, "share_of_its_oxygens_on_Si": 0.55, "share_of_its_oxygens_on_Hf": 0.64}}, "Si_O_Si_bridges": 39, "oxygens_on_one_Si": 18, "O_O_bonds": 0}, "structure_from_the_learned_potentials": {"cell_angstrom": [10.5, 10.5, 29.0], "elements": "O O O O O Si Si Si Si O Si Si O O O O O O O O Si Si O O Si Si O O O O Si O O Si Si O O Si O O Si Si Si Si O Si O O O O O O Si Si O O O Si O O O O O Si O O O O O Si O O Hf O Hf Hf Hf Hf O O O O O O O O O O O Hf O O O O O O O O O O O O O O Hf Hf Hf O O O O O Hf Hf Hf O O O O O Hf Hf Hf Hf Hf Hf O Hf O Hf Hf O O O O O Hf Hf O O Hf O O O O O O Sc Y O Sc O Sc O Sc O O Sc Y O O O O Sc", "tags": "01101001111001001110010101100011110000111111101110000111000000000011100122111121112121122122212112121221121221212121121212212222112211112122211211111111111111111111", "positions_angstrom": [[1.5, 6.109, 8.781], [0.547, 9.787, 11.721], [6.213, 9.302, 12.844], [9.453, 1.032, 5.454], [10.246, 7.391, 12.785], [4.208, 8.184, 6.459], [9.647, 2.476, 6.249], [7.772, 4.326, 16.085], [0.633, 8.158, 11.734], [3.678, 6.748, 10.094], [7.846, 5.159, 9.576], [3.072, 6.487, 8.647], [7.533, 4.379, 8.15], [5.773, 4.433, 12.73], [8.498, 3.562, 5.835], [2.8, 2.696, 7.773], [2.258, 1.47, 10.109], [8.401, 4.109, 13.462], [2.317, 1.403, 12.93], [9.347, 2.106, 7.812], [7.524, 4.675, 6.564], [7.376, 4.699, 12.382], [7.769, 8.031, 7.892], [9.967, 1.69, 12.299], [6.704, 9.218, 7.922], [0.024, 6.652, 9.084], [9.223, 3.612, 15.939], [3.265, 4.152, 5.689], [8.193, 6.123, 6.179], [9.105, 8.671, 5.652], [3.076, 1.342, 11.53], [6.39, 0.753, 11.037], [9.408, 0.565, 9.915], [7.059, 0.142, 12.431], [9.963, 10.041, 5.965], [0.976, 9.902, 5.446], [5.645, 8.907, 6.737], [2.952, 1.328, 8.638], [7.214, 1.222, 13.618], [4.46, 2.096, 16.412], [4.248, 3.842, 12.507], [3.408, 6.664, 11.668], [9.795, 0.328, 11.487], [1.452, 5.104, 15.024], [9.443, 5.542, 9.515], [2.338, 2.895, 6.216], [8.82, 8.119, 15.051], [3.303, 5.092, 12.042], [6.921, 6.436, 9.93], [3.351, 7.867, 7.812], [0.69, 3.065, 6.084], [9.98, 10.101, 7.587], [4.397, 5.188, 6.327], [5.208, 0.06, 10.166], [5.919, 9.217, 9.462], [4.135, 2.613, 11.477], [5.934, 4.643, 6.124], [2.359, 10.478, 6.061], [3.961, 5.355, 7.895], [3.424, 9.337, 5.639], [2.252, 0.192, 7.693], [2.692, 1.472, 5.466], [4.458, 0.77, 8.901], [8.807, 7.499, 6.786], [10.143, 7.243, 7.649], [4.354, 6.725, 5.712], [0.199, 7.769, 10.219], [7.661, 4.168, 10.868], [8.485, 9.989, 12.02], [9.003, 0.622, 8.369], [7.481, 0.161, 7.939], [4.711, 7.322, 12.348], [3.872, 4.879, 23.125], [5.022, 3.128, 23.55], [8.123, 8.24, 19.484], [7.064, 8.061, 15.755], [8.166, 4.655, 19.491], [0.949, 10.443, 16.692], [10.272, 3.137, 23.554], [1.877, 10.194, 19.865], [4.276, 8.714, 18.349], [0.615, 1.52, 15.283], [2.58, 3.135, 23.501], [6.51, 3.409, 15.593], [5.343, 4.879, 21.736], [6.566, 3.36, 19.835], [6.683, 6.559, 19.903], [5.342, 8.381, 21.734], [10.269, 10.136, 23.549], [5.682, 10.163, 18.12], [7.827, 10.135, 23.5], [7.869, 8.384, 21.542], [5.344, 1.382, 21.731], [6.746, 9.962, 19.788], [2.578, 10.132, 23.497], [1.233, 8.535, 17.69], [2.211, 7.711, 12.068], [2.622, 1.387, 21.542], [1.46, 3.083, 19.984], [2.62, 8.386, 21.537], [1.809, 3.659, 15.776], [5.02, 10.131, 23.547], [5.017, 6.629, 23.549], [4.959, 5.124, 17.291], [2.792, 1.782, 14.921], [1.208, 10.137, 22.024], [2.729, 1.559, 19.446], [7.871, 4.883, 21.544], [10.268, 6.634, 23.55], [6.922, 8.151, 17.781], [7.826, 6.638, 23.5], [4.572, 1.064, 18.912], [6.461, 3.131, 22.024], [8.539, 1.181, 19.035], [1.211, 3.138, 22.026], [6.278, 10.007, 16.066], [5.254, 7.533, 15.084], [7.872, 1.387, 21.543], [9.275, 9.793, 19.33], [7.83, 3.135, 23.501], [2.402, 4.865, 19.437], [3.87, 8.38, 23.122], [9.121, 8.384, 23.128], [5.479, 3.146, 17.976], [6.457, 6.631, 22.025], [9.124, 4.884, 23.128], [2.576, 6.636, 23.493], [3.876, 1.381, 23.125], [1.246, 6.738, 19.83], [6.046, 1.374, 15.258], [6.459, 10.132, 22.024], [0.092, 8.386, 21.738], [3.772, 3.45, 19.014], [7.531, 5.857, 15.544], [4.548, 0.717, 14.193], [3.663, 6.493, 19.429], [9.124, 1.386, 23.129], [2.509, 8.332, 19.344], [0.094, 1.39, 21.738], [2.621, 4.881, 21.54], [1.206, 6.635, 22.021], [9.105, 6.522, 18.851], [6.929, 1.446, 17.769], [0.092, 4.885, 21.736], [9.805, 1.051, 17.499], [3.979, 10.428, 11.301], [0.321, 6.111, 15.768], [5.291, 6.756, 18.439], [4.834, 5.308, 15.111], [7.382, 4.399, 17.681], [9.985, 2.869, 13.858], [0.513, 4.639, 13.756], [0.302, 2.932, 17.109], [9.304, 3.066, 19.195], [0.293, 6.643, 17.732], [2.491, 10.214, 15.442], [7.564, 6.324, 12.615], [9.372, 6.349, 14.125], [4.162, 9.067, 13.855], [2.805, 5.953, 14.843], [1.009, 4.811, 18.011], [3.874, 3.437, 14.022], [1.875, 1.418, 17.62], [6.543, 7.596, 11.484]]}, "structure_after_r2SCAN": {"cell_angstrom": [10.5, 10.5, 29.0], "elements": "O O O O O Si Si Si Si O Si Si O O O O O O O O Si Si O O Si Si O O O O Si O O Si Si O O Si O O Si Si Si Si O Si O O O O O O Si Si O O O Si O O O O O Si O O O O O Si O O Hf O Hf Hf Hf Hf O O O O O O O O O O O Hf O O O O O O O O O O O O O O Hf Hf Hf O O O O O Hf Hf Hf O O O O O Hf Hf Hf Hf Hf Hf O Hf O Hf Hf O O O O O Hf Hf O O Hf O O O O O O Sc Y O Sc O Sc O Sc O O Sc Y O O O O Sc", "tags": "01101001111001001110010101100011110000111111101110000111000000000011100122111121112121122122212112121221121221212121121212212222112211112122211211111111111111111111", "positions_angstrom": [[1.5, 6.109, 8.781], [0.522, 9.736, 11.714], [6.231, 9.086, 12.904], [9.453, 1.032, 5.454], [10.13, 7.377, 12.737], [4.208, 8.184, 6.459], [9.647, 2.476, 6.249], [7.607, 4.133, 15.815], [0.566, 8.108, 11.704], [3.702, 6.761, 10.093], [7.848, 5.131, 9.569], [3.072, 6.487, 8.647], [7.533, 4.379, 8.15], [5.634, 4.31, 12.592], [8.498, 3.562, 5.835], [2.8, 2.696, 7.773], [2.166, 1.383, 10.053], [8.206, 3.96, 13.447], [2.169, 1.272, 12.807], [9.347, 2.106, 7.812], [7.524, 4.675, 6.564], [7.246, 4.584, 12.33], [7.769, 8.031, 7.892], [9.845, 1.606, 12.229], [6.704, 9.218, 7.922], [0.013, 6.631, 9.072], [9.051, 3.383, 15.789], [3.265, 4.152, 5.689], [8.193, 6.123, 6.179], [9.105, 8.671, 5.652], [2.988, 1.192, 11.452], [6.317, 0.595, 11.1], [9.375, 0.51, 9.904], [7.044, -0.061, 12.431], [9.963, 10.041, 5.965], [0.976, 9.902, 5.446], [5.645, 8.907, 6.737], [2.952, 1.328, 8.638], [7.223, 1.007, 13.621], [4.254, 1.918, 16.207], [4.114, 3.707, 12.358], [3.317, 6.57, 11.643], [9.745, 0.228, 11.455], [1.26, 4.893, 14.803], [9.44, 5.516, 9.514], [2.338, 2.895, 6.216], [8.798, 7.956, 15.088], [3.188, 4.969, 11.882], [6.895, 6.389, 9.902], [3.351, 7.867, 7.812], [0.69, 3.065, 6.084], [9.98, 10.101, 7.587], [4.397, 5.188, 6.327], [5.153, -0.017, 10.148], [5.886, 9.169, 9.432], [4.055, 2.457, 11.362], [5.934, 4.643, 6.124], [2.359, 10.478, 6.061], [3.961, 5.355, 7.895], [3.424, 9.337, 5.639], [2.252, 0.192, 7.693], [2.692, 1.472, 5.466], [4.458, 0.77, 8.901], [8.807, 7.499, 6.786], [10.143, 7.243, 7.649], [4.354, 6.725, 5.712], [0.14, 7.766, 10.186], [7.635, 4.108, 10.829], [8.461, 9.831, 11.957], [9.003, 0.622, 8.369], [7.481, 0.161, 7.939], [4.591, 7.169, 12.427], [3.667, 4.588, 22.815], [4.817, 2.837, 23.24], [7.92, 7.98, 19.194], [6.936, 7.874, 15.505], [7.988, 4.396, 19.191], [0.698, 10.181, 16.359], [10.066, 2.847, 23.244], [1.652, 9.912, 19.578], [4.056, 8.46, 18.067], [0.389, 1.201, 15.043], [2.374, 2.845, 23.19], [6.315, 3.248, 15.338], [5.137, 4.588, 21.426], [6.419, 3.021, 19.548], [6.456, 6.297, 19.588], [5.136, 8.09, 21.423], [10.063, 9.846, 23.238], [5.443, 9.888, 17.836], [7.621, 9.844, 23.189], [7.663, 8.094, 21.232], [5.138, 1.091, 21.421], [6.541, 9.73, 19.493], [2.372, 9.842, 23.186], [1.04, 8.257, 17.406], [2.108, 7.584, 12.038], [2.416, 1.097, 21.231], [1.24, 2.795, 19.659], [2.414, 8.095, 21.226], [1.492, 3.379, 15.465], [4.814, 9.84, 23.236], [4.811, 6.338, 23.238], [4.714, 4.827, 17.092], [2.636, 1.591, 14.762], [1.002, 9.846, 21.713], [2.514, 1.27, 19.146], [7.665, 4.592, 21.234], [10.062, 6.343, 23.24], [6.734, 7.956, 17.503], [7.62, 6.347, 23.189], [4.361, 0.78, 18.639], [6.255, 2.841, 21.714], [8.282, 0.905, 18.758], [1.005, 2.847, 21.715], [5.894, 9.721, 15.759], [5.051, 7.243, 15.134], [7.666, 1.096, 21.233], [9.057, 9.536, 19.082], [7.624, 2.844, 23.191], [2.23, 4.593, 19.136], [3.664, 8.089, 22.812], [8.915, 8.093, 22.817], [5.277, 2.912, 17.749], [6.251, 6.34, 21.714], [8.918, 4.593, 22.818], [2.37, 6.345, 23.182], [3.67, 1.09, 22.814], [1.045, 6.458, 19.537], [5.907, 1.203, 15.111], [6.253, 9.842, 21.714], [-0.114, 8.095, 21.427], [3.587, 3.154, 18.812], [7.413, 5.703, 15.379], [4.43, 0.611, 13.982], [3.46, 6.237, 19.108], [8.918, 1.096, 22.818], [2.292, 8.064, 19.035], [-0.112, 1.099, 21.427], [2.416, 4.59, 21.229], [1.0, 6.344, 21.711], [8.902, 6.25, 18.622], [6.714, 1.163, 17.387], [-0.114, 4.594, 21.425], [9.58, 0.758, 17.262], [3.891, 10.289, 11.214], [0.143, 5.871, 15.573], [5.08, 6.531, 18.091], [4.651, 5.087, 14.936], [7.167, 4.18, 17.418], [9.877, 2.739, 13.777], [0.327, 4.552, 13.498], [0.068, 2.651, 16.992], [9.11, 2.791, 18.86], [0.089, 6.397, 17.501], [2.388, 9.981, 15.251], [7.428, 6.208, 12.584], [9.272, 6.226, 13.988], [4.083, 8.924, 13.982], [2.62, 5.726, 14.717], [0.822, 4.543, 17.743], [3.696, 3.285, 13.854], [1.657, 1.152, 17.323], [6.379, 7.469, 11.444]]}, "run_times": ["melt and quench of 2 cells with the learned potential PET-MAD, 64 runs (164 atoms): 3,015 to 5,520 s each on 4 vCPUs (AMD EPYC, Intel Xeon).", "r²SCAN relaxation, 128 runs (164 atoms): 101 to 997 s each on 16 vCPUs (AMD EPYC, Intel Xeon).", "HSE06 single point, 4 runs (164 atoms): 421 to 898 s each on 16 vCPUs (AMD EPYC, Intel Xeon)."]}